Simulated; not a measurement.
{"formula": "Zr4Rh12P", "space_group": "Im-3m", "property": "relaxed structure and formation energy", "method": {"name": "r²SCAN", "program": "dft", "known_error": "On alloys and other crystals with few anions or none in our tests, it missed measured formation enthalpies by 0.05 eV per atom and volumes by 1.5% on average. Its competing phases and elements may have used any of our builds. Put on one zero, their energies agreed within 0.13 meV per atom in nine of ten, but about one magnetic run in fifty ended in another state."}, "notes": ["A learned potential took the relaxation's first steps, and DFT finished it. No distortion of lower symmetry was looked for, except any that an order of spins or orbitals brings, so the crystal may be unstable against one.", "The hull is built from a list of measured and predicted phases of these elements, in the same method. Most of those were relaxed by a learned potential and then loosely by DFT, which in a few left the potential's cell as it was.", "In our tests the cohesive energies of 22 transition metals missed by 0.4 eV per atom on average, and a compound carries its elements' errors in proportion.", "The states at the Fermi level are averaged over about 0.1 eV.", "A label such as Rh1 counts that element's sites, in the structure's order.", "The formation energy is relative to ω-Zr (lower in r²SCAN than its usual form), fcc Rh and black P (measured enthalpies usually start from red P or else from white P, which lies higher).", "Our list of phases has no other structure of this formula, so none was compared."], "structure": {"cell": {"a": 8.028}, "sites": [["Zr", "8c", 0.25, 0.25, 0.25], ["Rh", "12d", 0.25, 0, 0.5], ["Rh", "12e", 0.2725, 0, 0], ["P", "2a", 0, 0, 0]], "relaxed_in": "r²SCAN", "before_relaxation": {"source": "a guess, made by putting other elements into another crystal's structure, and relaxing or resizing it with learned potentials", "space_group": "Im-3m", "cell": {"a": 8.036}, "sites": [["Zr", "8c", 0.25, 0.25, 0.25], ["Rh", "12d", 0.25, 0, 0.5], ["Rh", "12e", 0.2741, 0, 0], ["P", "2a", 0, 0, 0]]}}, "values": {"formation_energy_eV_per_atom": -0.825, "energy_above_hull_meV_per_atom": 0, "cohesive_energy_eV_per_atom": 6.2, "band_gap_eV": 0.0, "states_at_fermi_level_per_eV_per_atom": 0.76, "unenhanced_sommerfeld_coefficient_mJ_per_K2_per_mol_of_atoms": 1.78, "density_g_per_cm3": 10.47, "volume_Å3_per_atom": 15.22, "magnetic_order": "none", "dimensions_of_bonding": 3, "is_polar": false, "nearest_neighbours_Å": {"Rh–P": 2.19, "Rh–Rh": 2.71, "Zr–Rh": 2.84}, "neighbours": {"Zr": "12 Rh at 2.84 Å [cuboctahedron]", "Rh1": "8 Rh (4 at 2.71 and 4 at 2.84 Å) and 4 Zr at 2.84 Å [cuboctahedron]", "Rh2": "1 P at 2.19 Å, 8 Rh (4 at 2.71 and 4 at 3.09 Å) and 4 Zr at 2.84 Å", "P": "6 Rh at 2.19 Å [PRh₆ octahedron]"}, "lowest_mixture_of_other_formulas": [{"formula": "ZrRh3", "space_group": "Pm-3m", "share_of_atoms": 0.824, "formation_energy_eV_per_atom": -0.74, "structure_is_from": "the Materials Project"}, {"formula": "Rh2P", "space_group": "Fm-3m", "share_of_atoms": 0.088, "formation_energy_eV_per_atom": -0.844, "structure_is_from": "the Materials Project"}, {"formula": "ZrRhP", "space_group": "Pnma", "share_of_atoms": 0.088, "formation_energy_eV_per_atom": -1.395, "structure_is_from": "the Materials Project"}], "energy_above_that_mixture_meV_per_atom": -18}, "notes_on_the_results": {"notes": ["The relaxed crystal is itself among the listed phases, one built by analogy with a form of Th₄Rh₁₂P.", "No lower state came from starting with parallel or opposed spins."]}, "run_times": {"relaxation_and_ground_state": ["The learned potential PET-MAD, first guess at the structure, which DFT may not use (17 atoms): 15 s on 4 vCPUs (AMD EPYC).", "r²SCAN single point, 13 runs (17 atoms): from 9 s (5×5×5 k-mesh, light settings) to 45 s (5×5×5 k-mesh, spin-polarised, light settings) on 4 vCPUs (Intel Xeon), summing to 4.4 min.", "r²SCAN single point, 5 runs: from 16 s (34 atoms, 54 k-points, spin-polarised, light settings) to 52 s (17 atoms, 5×5×5 k-mesh, spin-polarised, light settings) on 16 vCPUs (Intel Xeon), summing to 2.2 min.", "r²SCAN relaxation (17 atoms, 6×6×6 k-mesh, 5 steps): 11 s on 16 vCPUs (Intel Xeon).", "r²SCAN single point with band energies (17 atoms, 6×6×6 k-mesh, bands at 50 k-points): 12 s on 16 vCPUs (Intel Xeon).", "Together these used 60 vCPU-minutes."]}}